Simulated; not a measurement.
{"formula": "SrLaAuS3", "space_group": "P2_1/m", "property": "refractive index and optical absorption", "method": {"name": "r²SCAN+rVV10 by independent particles, moved to HSE06's gap, without excitons, local fields, phonons or spin–orbit coupling", "program": "dft", "known_error": "In our tests on 54 crystals with direct gaps over 1.2 eV, it missed the refractive index measured below the gap by 3% on average, while Abbe numbers were about a quarter too high, and absorption near the edge was often only half the measured."}, "notes": ["The onsets share the error of HSE06's gap. In our tests on 150 semiconductors to which it gave 1 to 4 eV, HSE06 missed the measured gap by 0.3 eV on average, and was up to about 1 eV too narrow in ionic ones."], "caution": "Some of these results are doubtful; see the notes after them.", "values": {"refractive_index_at_long_wavelengths": 2.56, "electronic_permittivity": 6.54, "refractive_index_at_589_nm": 2.85, "refractive_index_at_589_nm_by_polarisation": {"nearly perpendicular to the ab plane": 2.73, "along b": 2.74, "at 4° from a": 3.06}, "birefringence_at_long_wavelengths": 0.149, "birefringence_at_589_nm": 0.333, "abbe_number": null, "onset_of_direct_absorption_at_1_per_μm_eV": 1.14, "onset_above_band_gap_eV": 0.04, "onset_of_direct_absorption_at_10_per_μm_eV": 3.24, "direct_absorption_at_589_nm_per_μm": 2.7, "efficiency_of_an_ideal_solar_cell_0.5_μm_thick_by_direct_absorption_percent": 24.9}, "structure": {"cell": {"a": 7.694, "b": 4.092, "c": 9.774, "beta": 103.49}, "sites": [["Sr", "2e", 0.278, 0.25, 0.3054], ["La", "2e", 0.7134, 0.25, 0.1519], ["Au", "2e", 0.1191, 0.25, 0.5868], ["S", "2e", 0.0182, 0.25, 0.814], ["S", "2e", 0.5584, 0.25, 0.8557], ["S", "2e", 0.702, 0.25, 0.4529]], "relaxed_in": "r²SCAN+rVV10", "starting_structure": "a calculated one from the Open Quantum Materials Database"}, "ground_state": {"method": "r²SCAN+rVV10", "program": "dft", "energy_above_hull_meV_per_atom": 120, "magnetic_order": "none"}, "notes_on_the_results": {"notes": ["Every transition is moved up by 0.60 eV, which makes the least direct gap 1.10 eV, as in HSE06. That is also its band gap.", "The transition across r²SCAN+rVV10's least direct gap, at Γ, is weak: its Kane energy 2|p|²/m is 0.39 eV, as a mean over polarisations. The first transition at that point whose mean Kane energy is 1 eV or more lies 1.30 eV higher.", "Some polarisation reaches 1 per μm at 1.10 eV, and at 2.08 eV all of them do, a spread of 0.98 eV. The first polarisation lies along b and the last at 32° from c, 90° apart. In between, the strongest absorption falls back to 1.1 per μm, at 1.84 eV.", "Up to 8 eV, the mean ε₂, smoothed by 0.1 eV, has peaks of 0.58 at 1.3 eV, 7.5 at 4.7 eV and 7.8 at 7.5 eV.", "Light of 589 nm lies above the direct gap, so the index there is the real part of a complex one, which we haven't tested and which can change fast with the wavelength. The mean index rises by 0.0709 from 656 to 486 nm, for an Abbe number of 26.1, which doesn't count, since the crystal absorbs at or near those wavelengths.", "Sunlight (AM1.5G) offers 44.2 mA/cm² above the band gap of 1.10 eV, of which a film 500 nm thick on a mirror, with no reflection at its front, absorbs 33.6. With only the radiative loss of a perfect absorber with that gap, a film's efficiency would be 24.9%. That is as uncertain as the absorption near the edge.", "The shift exceeds the gap that it corrects, so the strength of the absorption near the edge is uncertain. If p, d or f levels of Au form a band edge, spin–orbit coupling mixes them, which can brighten a weak or forbidden transition, though not one that parity forbids, and can shrink the spread between polarisations. r²SCAN+rVV10 misplaces the f levels of La, so the transitions from or to them are unreliable.", "Spin–orbit coupling, which is left out, narrows the least direct gap by 0.05 eV, and may move the onsets by as much.", "The remaining notes are on the crystal's structure and ground state.", "The crystal's relaxation moved far from the starting structure.", "At its size, the gap in r²SCAN+rVV10 is typically 20 to 40% too narrow, by our tests, and can be under half the real one."]}, "run_times": {"this_property": ["HSE06 single point with band energies (12 atoms, 70 k-points, bands at 2 k-points): 42 s on 16 vCPUs (AMD EPYC).", "r²SCAN+rVV10 single point with independent-particle optics (12 atoms, 120 k-points, 60-point k-mesh for the optics, 147 bands, k·p interpolation between the k-points): 34 s on 16 vCPUs (AMD EPYC).", "r²SCAN+rVV10 single point with independent-particle optics (12 atoms, 120 k-points, 1 k-point for the optics, 53 empty bands): 20 s on 16 vCPUs (AMD EPYC).", "Together these used 26 vCPU-minutes."]}}